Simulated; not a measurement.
{"material": "amorphous Sn₁₄Se₈₆", "family": "selector and phase-change alloys", "design": {"base": "Se", "second": "Sn", "second_percent": 14, "third": null, "third_percent": 0, "fourth": null, "fourth_percent": 0}, "nominal_atomic_percent": {"Se": 86.0, "Sn": 14.0}, "method": "One cell of this glass, which learned potentials quenched from the melt and DFT then relaxed. One cell's values scatter about the glass's. The melts were cooled under a load, which was chosen to bring six trial glasses near their measured densities. So fast a quench leaves more disorder than a real glass has, and the composition may really crystallise or unmix. VASP then calculated the cells in r²SCAN+rVV10 at one k-point, without spin. A cell counts as relaxed if no force is over 0.15 eV/Å. A learned potential proposes how the ions follow a strain or a field, and directions in which it slides are pinned. That can leave one cell's modulus a fifth too high. The moduli are Voigt's averages, an upper bound. Neighbours are counted within 0.4 Å of the sum of their covalent radii but not across four-membered rings, and their means are over the atoms. The mean bond length averages each kind of bond's median. The formation energy is from the elements' crystals and molecules, whose runs had their own cutoff and k-meshes, with no correction. The electrons' responses are plain r²SCAN's. The spectrum is of independent electrons on a finer mesh, with the empty bands raised by HSE06's shift. Tauc's line is fitted where α is 100,000 to 400,000 per cm. The index is at 1550 nm, from that spectrum alone. The index leaves out the defects' absorption, below the Tauc gap or under 0.25 eV in r²SCAN. A nearly gapless cell's index can be a fifth from the others'.", "check_against_measurements": {"summary": "Against measurements on chalcogenide films and glasses, this method's mean error, and its root-mean-square error in a change, were: density 3% low and 4% (32 cases, and 1 with no value); Young's modulus 14% low and 20% (32 cases); index 7% high and 11% (18 cases); dielectric constant κ 4% high and 24% (8 cases, and 2 with no value); Tauc gap 22% low and 29% (27 cases). Over amorphous materials of all sorts, they were 1% high and 2% for 50 bond lengths, and 1% high and 13% for 53 coordination numbers. Between like materials the Tauc gap did no better than predicting no change. There were too few cases to judge dielectric constant κ. No formation energy or thermal conductivity was compared.", "properties": {"density": {"bar": "met", "least_change_taken_as_resolved": "10%"}, "Young's modulus": {"bar": "missed, with an error in a change of 20%, against a bar of 13% and 44% for predicting no change", "least_change_taken_as_resolved": "22%"}, "refractive index": {"bar": "missed, with an error in a change of 11%, against a bar of 3.5% and 22% for predicting no change", "least_change_taken_as_resolved": "13%"}, "mean bond length": {"bar": "missed, with an error in a change of 2.7% among films, against a bar of 2% and 22% for predicting no change", "least_change_taken_as_resolved": "4%"}, "mean coordination number": {"bar": "missed, with an error in a change of 13% (15% among films), against a bar of 10% and 69% for predicting no change", "least_change_taken_as_resolved": "17%"}}, "failed": {"Tauc gap, between like materials": "an error in a change of 29%, against a bar of 9% and 24% for predicting no change"}}, "atoms_in_the_cell": {"Se": 86, "Sn": 14}, "density_g_per_cm3": 4.481, "youngs_modulus_gpa": 12.65, "mean_coordination": 2.3, "mean_bond_length_angstrom": 2.466, "formation_energy_ev_per_atom": -0.06, "bulk_modulus_gpa": 11.643, "shear_modulus_gpa": 4.795, "failures": [], "structure_from_the_learned_potential": {"cubic_cell_side_angstrom": 14.639, "positions_angstrom": {"Se": [[5.207, 10.547, 12.505], [4.473, 11.989, 5.074], [1.894, 13.889, 1.66], [11.561, 10.54, 3.275], [6.71, 12.934, 7.678], [1.173, 10.593, 2.935], [2.609, 0.818, 4.409], [12.628, 1.159, 7.536], [7.563, 10.369, 4.933], [7.782, 5.458, 9.558], [9.935, 11.387, 8.802], [6.577, 14.469, 3.53], [2.632, 8.59, 11.123], [6.328, 11.846, 1.467], [13.299, 12.144, 9.711], [12.327, 8.308, 14.507], [3.839, 1.087, 6.382], [12.875, 12.08, 11.992], [9.984, 5.448, 13.209], [5.048, 4.204, 4.13], [7.07, 6.713, 4.448], [5.769, 6.74, 12.003], [9.815, 4.958, 6.564], [10.022, 13.885, 1.76], [8.642, 3.143, 1.159], [10.931, 9.088, 11.481], [5.804, 5.897, 1.041], [9.872, 13.369, 5.689], [10.577, 3.635, 14.564], [1.726, 8.781, 13.277], [10.004, 13.575, 8.02], [13.294, 7.264, 1.767], [0.003, 2.798, 4.355], [2.316, 8.782, 6.536], [13.266, 5.082, 8.504], [8.688, 8.592, 11.844], [2.761, 12.643, 14.538], [7.4, 0.7, 10.901], [12.515, 3.793, 4.286], [11.618, 7.021, 10.438], [13.81, 7.8, 10.424], [6.077, 13.891, 12.108], [1.826, 4.982, 6.618], [13.196, 1.884, 0.878], [0.566, 10.768, 9.767], [13.495, 14.303, 3.901], [5.497, 4.98, 13.557], [11.199, 8.878, 7.13], [13.663, 11.391, 6.704], [3.407, 0.538, 9.802], [14.166, 4.937, 13.46], [8.701, 8.504, 4.31], [9.562, 1.83, 4.466], [9.218, 14.137, 14.225], [8.128, 3.922, 7.797], [0.882, 12.81, 6.544], [7.172, 2.498, 12.469], [5.697, 7.258, 6.195], [3.17, 2.876, 9.759], [11.669, 7.212, 5.454], [5.916, 9.354, 9.106], [0.78, 0.712, 12.584], [1.381, 4.667, 4.343], [10.404, 2.503, 9.935], [3.74, 6.56, 10.833], [3.712, 7.857, 4.907], [3.828, 0.111, 12.072], [5.873, 11.359, 10.427], [7.389, 1.278, 5.156], [3.978, 9.157, 0.832], [9.1, 3.861, 3.347], [9.166, 8.15, 7.983], [2.067, 12.177, 10.836], [12.163, 2.068, 11.435], [9.368, 12.111, 13.081], [1.027, 4.239, 11.806], [5.052, 3.869, 8.773], [13.515, 12.094, 0.392], [5.41, 10.015, 2.583], [8.349, 8.386, 14.18], [2.468, 3.372, 0.959], [13.957, 7.696, 5.519], [5.865, 1.05, 1.646], [3.781, 6.964, 1.563], [0.177, 1.49, 8.311], [4.472, 12.484, 7.425]], "Sn": [[8.916, 4.04, 11.376], [12.018, 3.6, 6.809], [12.578, 14.129, 1.518], [14.033, 3.199, 10.08], [13.731, 9.194, 3.423], [0.562, 12.783, 13.008], [14.167, 7.457, 12.941], [7.349, 10.757, 13.971], [12.142, 12.425, 4.902], [3.946, 2.313, 2.775], [7.779, 10.41, 7.611], [1.005, 1.345, 0.396], [4.004, 3.66, 6.414], [2.147, 11.011, 5.242]]}}, "structure_relaxed_by_dft": {"cubic_cell_side_angstrom": 14.632, "positions_angstrom": {"Se": [[5.439, 10.356, 12.682], [4.457, 11.974, 5.219], [1.634, 13.986, 1.625], [11.559, 10.538, 3.109], [6.751, 12.983, 7.681], [1.184, 10.761, 2.985], [2.704, 0.591, 4.335], [12.83, 1.073, 7.606], [7.571, 10.406, 4.993], [8.306, 5.673, 9.856], [10.033, 11.526, 8.725], [6.627, 14.427, 3.528], [2.718, 9.027, 10.92], [6.649, 11.569, 1.7], [13.087, 12.271, 9.63], [12.399, 8.312, 14.413], [3.811, 0.997, 6.396], [12.755, 12.23, 11.936], [10.425, 4.803, 13.512], [5.069, 4.049, 4.04], [6.952, 6.682, 4.628], [5.393, 6.402, 11.617], [10.029, 5.007, 6.731], [9.951, 14.205, 1.669], [8.158, 3.603, 1.609], [10.664, 8.743, 11.507], [5.235, 5.953, 0.797], [9.822, 13.319, 5.417], [9.928, 2.936, 0.241], [1.709, 9.1, 13.058], [9.965, 13.636, 7.744], [13.6, 7.368, 1.623], [0.128, 2.852, 4.314], [2.146, 8.832, 6.55], [13.433, 4.982, 8.641], [8.48, 8.104, 12.053], [2.692, 12.809, 14.539], [7.4, 0.63, 10.966], [12.609, 3.804, 4.401], [11.577, 6.751, 10.434], [13.538, 8.042, 10.25], [6.157, 13.865, 12.304], [1.977, 4.937, 6.664], [13.156, 2.121, 0.774], [0.353, 10.829, 9.683], [13.473, 14.426, 3.815], [4.763, 4.955, 13.366], [11.252, 8.678, 7.134], [13.545, 11.463, 6.577], [3.605, 0.623, 9.77], [14.28, 5.16, 13.285], [8.601, 8.496, 4.295], [9.587, 1.944, 4.522], [9.299, 13.833, 14.064], [8.295, 4.135, 8.04], [0.747, 12.95, 6.575], [6.975, 2.641, 12.184], [5.548, 7.332, 6.285], [3.52, 2.985, 9.827], [11.645, 7.244, 5.247], [6.01, 9.4, 9.13], [0.755, 0.775, 12.486], [1.467, 4.761, 4.38], [10.505, 2.354, 9.962], [3.381, 6.825, 10.503], [3.589, 7.949, 4.938], [3.852, 0.038, 12.009], [6.149, 11.283, 10.649], [7.4, 1.321, 5.124], [3.788, 9.375, 0.796], [9.167, 4.123, 3.659], [9.171, 8.158, 7.949], [1.898, 12.262, 10.679], [12.291, 1.817, 11.412], [9.665, 11.596, 13.474], [1.23, 4.238, 11.822], [5.345, 3.838, 8.613], [13.39, 12.276, 0.313], [5.231, 9.956, 2.649], [8.379, 7.921, 14.422], [2.566, 3.344, 0.896], [13.93, 7.79, 5.468], [5.833, 0.833, 1.561], [3.336, 7.172, 1.413], [0.384, 1.448, 8.37], [4.569, 12.268, 7.576]], "Sn": [[9.128, 3.88, 11.518], [12.181, 3.528, 6.936], [12.522, 14.364, 1.433], [14.186, 3.072, 10.201], [13.77, 9.27, 3.338], [0.513, 12.84, 12.933], [14.212, 7.68, 12.696], [7.534, 10.349, 14.24], [12.147, 12.465, 4.682], [3.961, 2.149, 2.711], [7.85, 10.474, 7.611], [0.945, 1.466, 0.301], [4.099, 3.548, 6.362], [2.045, 11.125, 5.341]]}}, "run_times": ["melt and quench on a learned NEP in LAMMPS, and an anneal on PET-MAD-S 1.6, 6 runs (100 atoms): 1,341 to 1,720 s each on 4 vCPUs (AMD EPYC).", "r²SCAN+rVV10 relaxation in VASP, 6 runs (100 atoms): 384 to 1,707 s each on 16 vCPUs (AMD EPYC).", "r²SCAN response to a field in VASP, 3 runs (100 atoms): 2,235 to 3,095 s each on 16 vCPUs (AMD EPYC).", "r²SCAN+rVV10 force constants in VASP, 3 runs (100 atoms): 420 to 713 s each on 16 vCPUs (AMD EPYC, Intel Xeon).", "r²SCAN+rVV10 elastic constants in VASP, 6 runs (100 atoms): 619 to 2,073 s each on 16 vCPUs (AMD EPYC, Intel Xeon).", "HSE06 levels in VASP, 4 runs (100 atoms): 223 to 310 s each on 16 vCPUs (AMD EPYC).", "r²SCAN optical spectrum in VASP, 4 runs (100 atoms): 392 to 1,145 s each on 16 vCPUs (AMD EPYC, Intel Xeon).", "r²SCAN response to a field in VASP, with no result: 81 s on 16 vCPUs (Intel Xeon)."]}